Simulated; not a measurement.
{"material": "amorphous Ta₀.₉Hf₀.₁O₂.₄₅ on monolayer MoS₂", "family": "amorphous insulators on monolayer channels", "design": {"channel": "MoS2", "host": "Ta", "guest": "Hf", "share": 0.1, "nitrogen": 0}, "what": "one cell of amorphous Ta₀.₉Hf₀.₁O₂.₄₅", "formula": "Hf3Ta26O71", "method": "Quenched from the melt with the learned potential PET-MAD, which also gave the vibrations, and relaxed with its cell in r²SCAN (our DFT code). The gap with vibrations is from one snapshot, so its difference from the gap at rest is noisy. A gap is at Γ. It passes over one filled level for every 20 anions, and up to as many empty ones that are spread over fewer than ten atoms. The optical permittivity is from r²SCAN in VASP.", "check_against_measurements": {"summary": "This method failed its check, against 20 barriers for holes by photoemission on MoS₂ and WS₂ of one or more layers. A change of insulator was 1.31 eV off (root mean square), where 0.5 was allowed and predicting no change gives 1.28. The values were 1.0 eV off, and the worst, one each of TiO₂ and ZnO, 2.5 eV. Three changes of channel on silica were 0.95 eV off, against 0.57. Six conduction edges by internal photoemission were from 0.4 eV too low to 1.4 eV too high. These figures are from before hydrogen was tethered to the anions in the melt. The channel's gap, which the barrier for electrons subtracts, is unchecked, as are the density, the permittivity and the bonds.", "properties": {}}, "caveats": ["By our own rule, a cell is partly crystallised if its cations' strongest Bragg peak is over half a perfect crystal's. Glassy ones have 0.15 to 0.4 of it, and some lie between.", "The hybrid's gaps of these glasses can miss those of real films by about 2 eV either way. Silica's is 9.9 eV against a measured 8.9 (Afanas'ev and Stesmans, 2000)."], "quench_ps": 14.1, "partly_crystallised": false, "density_g_cm3": 7.461, "optical_permittivity_zz": 4.105, "gap_ev": {"r2scan": 4.026, "hse06": 5.085, "dielectric_dependent_pbe0": 5.795, "dielectric_dependent_pbe0_with_vibrations": 5.235}, "cations": {"Hf": {"anions_around": 6.333, "median_bond_angstrom": 2.106}, "Ta": {"anions_around": 5.731, "median_bond_angstrom": 1.964}}, "largest_force_left_ev_angstrom": 0.03, "structure_from_learned_potential": {"lattice_angstrom": [[11.473, 0.0, 0.0], [0.0, 11.473, 0.0], [0.0, 0.0, 11.473]], "sites_fractional": [["O", 0.6843, 0.8303, 0.8146], ["Ta", 0.0482, 0.0422, 0.9198], ["Ta", 0.2841, 0.2977, 0.2254], ["O", 0.0238, 0.1889, 0.0174], ["Ta", 0.4096, 0.6936, 0.7057], ["O", 0.9116, 0.6285, 0.3936], ["O", 0.6716, 0.2058, 0.4297], ["Ta", 0.3856, 0.0028, 0.243], ["O", 0.3468, 0.5508, 0.9645], ["O", 0.7062, 0.0354, 0.693], ["Ta", 0.3749, 0.0563, 0.9287], ["O", 0.2252, 0.3308, 0.0798], ["O", 0.693, 0.5303, 0.524], ["O", 0.0561, 0.693, 0.936], ["O", 0.4676, 0.6185, 0.1578], ["Ta", 0.8083, 0.9671, 0.2648], ["O", 0.9807, 0.4481, 0.0043], ["O", 0.2835, 0.1357, 0.2105], ["Ta", 0.0511, 0.9217, 0.6309], ["O", 0.4273, 0.0186, 0.7776], ["O", 0.5223, 0.3388, 0.5558], ["Ta", 0.7668, 0.5423, 0.3642], ["O", 0.1276, 0.8147, 0.2442], ["O", 0.043, 0.9248, 0.0421], ["O", 0.5613, 0.6165, 0.7453], ["O", 0.4171, 0.3927, 0.1377], ["O", 0.6791, 0.9116, 0.3306], ["O", 0.7142, 0.2466, 0.0416], ["O", 0.8384, 0.3825, 0.3917], ["Ta", 0.1636, 0.2929, 0.4835], ["O", 0.2318, 0.46, 0.5341], ["O", 0.8572, 0.051, 0.9004], ["O", 0.7603, 0.0085, 0.1142], ["O", 0.1572, 0.6672, 0.4234], ["O", 0.1783, 0.3594, 0.8699], ["O", 0.8538, 0.6458, 0.7788], ["Ta", 0.1033, 0.7773, 0.0855], ["O", 0.8615, 0.0999, 0.3422], ["Ta", 0.5908, 0.9498, 0.7626], ["O", 0.2619, 0.7641, 0.0617], ["O", 0.2653, 0.6047, 0.7254], ["O", 0.1588, 0.3428, 0.3185], ["O", 0.016, 0.1659, 0.7978], ["Ta", 0.0225, 0.3153, 0.9163], ["Ta", 0.5538, 0.7809, 0.3379], ["O", 0.4696, 0.0854, 0.5423], ["O", 0.4925, 0.8461, 0.6697], ["Ta", 0.5801, 0.4764, 0.6246], ["Ta", 0.8478, 0.1508, 0.7401], ["O", 0.5401, 0.3901, 0.9395], ["Ta", 0.4073, 0.6876, 0.0125], ["O", 0.9061, 0.8413, 0.2653], ["O", 0.5826, 0.0166, 0.9291], ["Ta", 0.5094, 0.2097, 0.4442], ["O", 0.3105, 0.51, 0.3244], ["O", 0.7574, 0.5013, 0.9571], ["Ta", 0.0119, 0.651, 0.783], ["O", 0.8137, 0.519, 0.2003], ["O", 0.2115, 0.0627, 0.9121], ["O", 0.3682, 0.3949, 0.7742], ["O", 0.0587, 0.5003, 0.7487], ["O", 0.0113, 0.6507, 0.1563], ["Ta", 0.3033, 0.6013, 0.4642], ["Ta", 0.2235, 0.4371, 0.7165], ["O", 0.328, 0.752, 0.5606], ["O", 0.8733, 0.3121, 0.8405], ["Hf", 0.3556, 0.3743, 0.9576], ["O", 0.8149, 0.7054, 0.0117], ["Ta", 0.4675, 0.4931, 0.261], ["Ta", 0.7188, 0.0974, 0.9799], ["O", 0.2831, 0.1967, 0.4606], ["Hf", 0.3704, 0.9392, 0.5445], ["Ta", 0.8868, 0.5727, 0.0705], ["Ta", 0.0237, 0.7483, 0.3602], ["O", 0.699, 0.1949, 0.8311], ["O", 0.3841, 0.7583, 0.855], ["O", 0.0538, 0.7547, 0.6662], ["O", 0.4299, 0.3177, 0.3343], ["Ta", 0.8441, 0.234, 0.4469], ["O", 0.434, 0.5588, 0.5833], ["O", 0.6706, 0.4122, 0.7438], ["Ta", 0.6889, 0.3586, 0.9028], ["O", 0.6188, 0.466, 0.3111], ["O", 0.1582, 0.2984, 0.65], ["O", 0.6909, 0.6844, 0.3317], ["O", 0.0115, 0.226, 0.467], ["Hf", 0.6999, 0.6687, 0.878], ["O", 0.0109, 0.862, 0.4747], ["O", 0.3819, 0.9767, 0.0689], ["O", 0.0468, 0.9298, 0.8016], ["O", 0.9303, 0.0354, 0.6378], ["O", 0.3127, 0.949, 0.3777], ["O", 0.4565, 0.6472, 0.3804], ["O", 0.5102, 0.8633, 0.4617], ["O", 0.499, 0.0963, 0.3024], ["O", 0.4101, 0.205, 0.9617], ["O", 0.4732, 0.8539, 0.2174], ["O", 0.5667, 0.7027, 0.9796], ["O", 0.2014, 0.971, 0.6071], ["O", 0.8219, 0.2466, 0.6109]]}, "structure_after_r2scan": {"lattice_angstrom": [[11.114, -0.216, -0.198], [-0.216, 10.946, -0.588], [-0.198, -0.588, 11.704]], "sites_fractional": [["O", 0.6807, 0.8669, 0.8351], ["Ta", 0.0457, 0.0258, 0.9106], ["Ta", 0.2704, 0.2975, 0.2157], ["O", 0.0244, 0.1711, 0.0248], ["Ta", 0.4126, 0.7098, 0.7192], ["O", 0.9415, 0.6335, 0.3846], ["O", 0.6693, 0.2039, 0.4285], ["Ta", 0.3367, 0.9729, 0.2443], ["O", 0.3628, 0.5861, 0.0024], ["O", 0.7207, 0.0257, 0.6639], ["Ta", 0.3831, 0.0472, 0.9331], ["O", 0.1975, 0.338, 0.0766], ["O", 0.7113, 0.5381, 0.5378], ["O", 0.0103, 0.6713, 0.9468], ["O", 0.5395, 0.6071, 0.1949], ["Ta", 0.8068, 0.9494, 0.2378], ["O", 0.9626, 0.4373, 0.0321], ["O", 0.2636, 0.121, 0.2012], ["Ta", 0.0589, 0.8978, 0.6223], ["O", 0.4387, 0.0482, 0.7804], ["O", 0.5197, 0.3525, 0.5371], ["Ta", 0.7831, 0.5441, 0.3783], ["O", 0.1623, 0.8431, 0.2219], ["O", 0.0179, 0.9323, 0.038], ["O", 0.5641, 0.6299, 0.765], ["O", 0.4088, 0.3957, 0.1342], ["O", 0.6568, 0.8788, 0.2529], ["O", 0.7292, 0.2681, 0.0327], ["O", 0.8611, 0.3846, 0.4077], ["Ta", 0.1664, 0.2894, 0.4789], ["O", 0.2146, 0.4702, 0.5355], ["O", 0.8572, 0.0448, 0.8814], ["O", 0.7937, 0.0279, 0.1049], ["O", 0.1944, 0.6722, 0.3823], ["O", 0.1673, 0.3909, 0.8782], ["O", 0.83, 0.6669, 0.7758], ["Ta", 0.0881, 0.7876, 0.073], ["O", 0.8402, 0.0762, 0.3486], ["Ta", 0.5989, 0.9812, 0.7581], ["O", 0.2276, 0.7778, 0.0018], ["O", 0.2635, 0.6287, 0.745], ["O", 0.143, 0.3174, 0.316], ["O", 0.0351, 0.1626, 0.8103], ["Ta", 0.0324, 0.3098, 0.944], ["Ta", 0.5552, 0.7538, 0.3122], ["O", 0.478, 0.086, 0.544], ["O", 0.5045, 0.8565, 0.6626], ["Ta", 0.5902, 0.4874, 0.6277], ["Ta", 0.8553, 0.1431, 0.7358], ["O", 0.5349, 0.3829, 0.936], ["Ta", 0.4066, 0.7525, 0.0291], ["O", 0.9272, 0.8444, 0.2542], ["O", 0.5742, 0.0382, 0.954], ["Ta", 0.4998, 0.1981, 0.4336], ["O", 0.3164, 0.4665, 0.3254], ["O", 0.7522, 0.5207, 0.9502], ["Ta", 0.9925, 0.6778, 0.7796], ["O", 0.808, 0.5409, 0.2078], ["O", 0.2128, 0.0214, 0.905], ["O", 0.358, 0.4159, 0.787], ["O", 0.0443, 0.519, 0.7447], ["O", 0.0245, 0.655, 0.166], ["Ta", 0.3121, 0.5905, 0.4631], ["Ta", 0.2078, 0.4509, 0.7259], ["O", 0.3239, 0.7449, 0.5683], ["O", 0.8759, 0.3003, 0.8523], ["Hf", 0.3479, 0.3985, 0.9637], ["O", 0.8111, 0.7352, 0.0425], ["Ta", 0.4889, 0.4719, 0.2712], ["Ta", 0.7307, 0.1047, 0.9812], ["O", 0.3046, 0.211, 0.4597], ["Hf", 0.3721, 0.9336, 0.5391], ["Ta", 0.8768, 0.5833, 0.0781], ["Ta", 0.0532, 0.7488, 0.3343], ["O", 0.6854, 0.1729, 0.8226], ["O", 0.4053, 0.8076, 0.8651], ["O", 0.0333, 0.7259, 0.6297], ["O", 0.442, 0.2872, 0.3028], ["Ta", 0.8444, 0.2295, 0.4533], ["O", 0.4348, 0.5637, 0.598], ["O", 0.6663, 0.4018, 0.7389], ["Ta", 0.6858, 0.3596, 0.893], ["O", 0.6453, 0.438, 0.3212], ["O", 0.1575, 0.2986, 0.6449], ["O", 0.7006, 0.6926, 0.3767], ["O", 0.0159, 0.2012, 0.464], ["Hf", 0.6987, 0.7053, 0.8984], ["O", 0.0424, 0.8704, 0.459], ["O", 0.3856, 0.9531, 0.066], ["O", 0.0294, 0.8742, 0.8012], ["O", 0.9466, 0.0219, 0.6454], ["O", 0.2844, 0.9525, 0.3926], ["O", 0.4699, 0.6141, 0.3942], ["O", 0.4914, 0.848, 0.4302], ["O", 0.4727, 0.058, 0.3044], ["O", 0.3732, 0.2083, 0.9724], ["O", 0.4122, 0.8025, 0.2028], ["O", 0.5695, 0.7433, 0.0082], ["O", 0.2157, 0.9566, 0.6333], ["O", 0.8379, 0.2448, 0.615]]}, "run_times": ["r²SCAN and HSE06 on the channel in our DFT code, 2 runs (3 to 12 atoms): 8 to 30 s each on 16 vCPUs (AMD EPYC, Intel Xeon).", "melt, quench and vibrations of the glass with PET-MAD, 6 runs (100 atoms): 1,590 to 1,985 s each on 4 vCPUs (AMD EPYC).", "r²SCAN relaxation of the glass in our DFT code, 6 runs (100 atoms): 165 to 435 s each on 16 vCPUs (AMD EPYC, Intel Xeon).", "levels of the glass in our DFT code, once with HSE06 and twice with dielectric-dependent PBE0, 6 runs (100 atoms): 236 to 501 s each on 16 vCPUs (AMD EPYC).", "melt and quench of the film with PET-MAD, 16 runs (119 atoms): 1,357 to 2,271 s each on 4 vCPUs (AMD EPYC, Intel Xeon).", "relaxation of the sheet on the film with PET-MAD and D3, 16 runs (155 atoms): 177 to 1,495 s each on 4 vCPUs (AMD EPYC, Intel Xeon).", "r²SCAN+rVV10 relaxation of the stack in our DFT code, 16 runs (155 atoms): 76 to 214 s each on 16 vCPUs (AMD EPYC, Intel Xeon)."]}